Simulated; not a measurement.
{"formula": "C12H16N2OS", "space_group": "P-1", "property": "band gap", "method": {"name": "HSE06, without phonons or spin–orbit coupling, but for the values that name the coupling", "program": "dft", "known_error": "In our tests on crystals of molecules or rare-gas atoms, HSE06's gap was 2 to 4.6 eV narrower than our G₀W₀'s and 3.8 narrower than one measured band gap, though 0.3 above one edge of absorption."}, "notes": ["Coordinates of k are in the reciprocal axes of the conventional cell."], "structure": {"cell": {"a": 7.596, "b": 8.307, "c": 10.078, "alpha": 103.11, "beta": 89.8, "gamma": 109.31}, "sites": [["C", "2i", 0.0381, 0.3232, 0.3514], ["C", "2i", 0.1633, 0.9908, 0.7044], ["C", "2i", 0.2086, 0.446, 0.4424], ["C", "2i", 0.2184, 0.2069, 0.0477], ["C", "2i", 0.2431, 0.7574, 0.1022], ["C", "2i", 0.2579, 0.6385, 0.9849], ["C", "2i", 0.2833, 0.6236, 0.4079], ["C", "2i", 0.3876, 0.014, 0.302], ["C", "2i", 0.402, 0.8892, 0.173], ["C", "2i", 0.4058, 0.2184, 0.9959], ["C", "2i", 0.4242, 0.1016, 0.8773], ["C", "2i", 0.432, 0.6513, 0.9361], ["H", "2i", 0.0505, 0.1311, 0.4445], ["H", "2i", 0.1082, 0.7462, 0.1431], ["H", "2i", 0.1174, 0.1947, 0.966], ["H", "2i", 0.1341, 0.5361, 0.9305], ["H", "2i", 0.1611, 0.0921, 0.0908], ["H", "2i", 0.1702, 0.4585, 0.5484], ["H", "2i", 0.1751, 0.6836, 0.41], ["H", "2i", 0.2243, 0.8414, 0.8158], ["H", "2i", 0.2287, 0.3247, 0.1259], ["H", "2i", 0.2433, 0.9808, 0.3296], ["H", "2i", 0.3146, 0.3819, 0.435], ["H", "2i", 0.3338, 0.6125, 0.306], ["H", "2i", 0.3998, 0.7117, 0.4803], ["H", "2i", 0.4428, 0.5559, 0.8457], ["H", "2i", 0.4368, 0.1498, 0.2913], ["H", "2i", 0.4737, 0.0088, 0.3866], ["O", "2i", 0.0449, 0.6302, 0.7283], ["N", "2i", 0.0168, 0.847, 0.6342], ["N", "2i", 0.2611, 0.9671, 0.8035], ["S", "2i", 0.2047, 0.184, 0.6627]], "relaxed_in": "r²SCAN+rVV10", "starting_structure": "a measured one from the Crystallography Open Database"}, "values": {"band_gap_eV": 4.18, "gap_type": "indirect", "valence_top_at": "Γ", "conduction_bottom_at": "zone-boundary point k = (0, 0, 0.5)", "least_direct_gap_eV": 4.22, "least_direct_gap_at": "zone-boundary point k = (0, 0, 0.5)", "band_gap_with_spin_orbit_eV": 4.18}, "ground_state": {"method": "r²SCAN+rVV10", "program": "dft", "energy_above_hull_meV_per_atom": 125, "band_gap_eV": 3.3, "magnetic_order": "none"}, "notes_on_the_results": {"notes": ["Spin–orbit coupling doesn't change the gap in r²SCAN on this structure, and so is taken not to change HSE06's."]}, "run_times": {"this_property": ["HSE06 single point with band energies (64 atoms, 12 k-points, bands at 6 k-points): 23 s on 16 vCPUs (AMD EPYC).", "r²SCAN single point, 2 runs (64 atoms): 7 s (18 k-points) and 14 s (75 k-points) on 16 vCPUs (AMD EPYC).", "r²SCAN single point with band energies, 2 runs (64 atoms, 18 k-points): 18 s (bands at 29 k-points) and 34 s (bands at 95 k-points) on 16 vCPUs (Intel Xeon).", "r²SCAN+SOC single point with band energies (64 atoms, 18 k-points, with a search for the band edges over many further k-points): 31 s on 16 vCPUs (Intel Xeon).", "Together these used 34 vCPU-minutes.", "Of these, the runs added for a study of the band edges with spin–orbit coupling (methods run: r²SCAN, r²SCAN+SOC) used 28 vCPU-minutes.", "A calculation may also rest on runs that weren't added for it."]}}